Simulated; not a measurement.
{"formula": "Ba3Te2S", "space_group": "Immm", "property": "large polarons", "method": {"name": "r²SCAN+rVV10, by Fröhlich's model and Feynman's solution of it, from the band masses, the Born charges and the vibrations at Γ, with the response to a field in r²SCAN", "program": "dft", "known_error": "In our tests on six simple semiconductors and halides, the electrons' coupling lay within 20% of the value that follows from measurements in five (listed by Devreese, arXiv:cond-mat/0004497) and was half of it in CuCl (whose measured phonon we took from memory), and holes, edges of d or f bands and compounds of Pb, Bi or Po weren't tested."}, "notes": ["Spin–orbit coupling is left out. Where an edge is made of the levels of Te, other than s levels, it can change that carrier's mass severalfold, and the other values change with the mass.", "Masses are in electron masses, at the polar phonons' energy from each band edge, and α is the Fröhlich coupling. The model leaves out short-range forces, which can trap a carrier whatever its α.", "Here k is in the reciprocal vectors of the cell that is given.", "The remaining notes are on the crystal's structure and ground state.", "The gap in r²SCAN+rVV10 is typically 20 to 30% too narrow, by our tests.", "With spin–orbit coupling a gap in r²SCAN+rVV10 is usually too narrow, so it needn't be nearer the real one than the gap without."], "caution": "Some of these results are doubtful; see the notes after them.", "structure": {"cell": {"a": 4.781, "b": 6.851, "c": 14.483}, "sites": [["Ba", "2a", 0, 0, 0], ["Ba", "4i", 0, 0, 0.3485], ["Te", "4j", 0.5, 0, 0.1707], ["S", "2d", 0.5, 0, 0.5]], "relaxed_in": "r²SCAN+rVV10", "starting_structure": "a calculated one from the Alexandria database"}, "values": {"electron_frohlich_coupling": null, "electron_polaron_binding_meV": null, "electron_polaron_mass_m_e": null, "hole_frohlich_coupling": 2.55, "hole_polaron_binding_meV": 51, "hole_polaron_mass_m_e": 0.92, "mean_longitudinal_polar_phonon_meV": 19}, "ground_state": {"method": "r²SCAN+rVV10", "program": "dft", "energy_above_hull_meV_per_atom": 40, "magnetic_order": "none"}, "notes_on_the_results": {"notes": ["ε∞ is 5.13 and ε₀ is 14.3, and 1/ε∞ − 1/ε₀, as a mean over directions, is 0.124. The longitudinal polar modes that screen most lie between 9 and 25 meV.", "Electrons, at the zone-boundary point k = (0.5, 0, 0.5): the conductivity mass is 0.42, and α uses ⟨√m⟩² = 0.47. Summed over the polar modes, α is 2.25, and with a mean phonon of 20 meV the length √(ħ/2mω) is 20.4 Å. The polaron is bound by 45.3 meV, and its mass is 0.71. With the band's anisotropy, the coupling is taken to add to the polaron's mass as α = 2.59 would in a round band. By direction and band, the masses run from about 0.30 to 1.4 or more, so one mass stands for them only roughly. None of these numbers for the electrons counts as a value, since in r²SCAN+rVV10 another valley at the zone-boundary point k = (0, 0, 1), or a flat stretch of the band, lies within 0.05 eV of their edge, and the model leaves that out.", "Holes, at Γ: the conductivity mass is 0.48, and α uses ⟨√m⟩² = 0.56. Summed over the polar modes, α is 2.55, and with a mean phonon of 19 meV the length √(ħ/2mω) is 18.8 Å. The polaron is bound by 50.7 meV, and its mass is 0.92. With the band's anisotropy, the coupling is taken to add to the polaron's mass as α = 3.04 would in a round band. By direction and band, the masses run from about 0.25 to 1.5 or more, so one mass stands for them only roughly.", "The remaining notes are on the crystal's structure and ground state.", "Another structure of this formula, one from OQMD in space group P-3m1, lies 12 meV per atom below the crystal."]}, "run_times": {"this_property": ["r²SCAN+rVV10 finite-difference Γ-point phonons with their ground state (6 atoms, 64 k-points): 37 s on 16 vCPUs (Intel Xeon).", "r²SCAN DFPT permittivity and Born charges with their ground state (6 atoms, 64 k-points, further k-points of its own for the field's response): 51 s on 16 vCPUs (Intel Xeon).", "r²SCAN+rVV10 single point with band energies (6 atoms, 48 k-points, bands at 105 k-points): 8 s on 16 vCPUs (Intel Xeon).", "r²SCAN+rVV10 single point with band energies, 3 runs (6 atoms, 48 k-points): from 9 s (bands at 4 k-points) to 15 s (bands at 56 k-points) on 4 vCPUs (Intel Xeon), summing to 34 s.", "Together these used 28 vCPU-minutes."]}}